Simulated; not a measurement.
{"formula": "Ba2Sr3As3", "space_group": "P6_3/mcm", "property": "a calculation that gave no result", "of": {"calculation": "magnetocrystalline anisotropy", "settings": {"functional": "r2SCAN", "self-consistent": false}}, "method": {"name": "magnetocrystalline anisotropy, for the crystal as relaxed in r²SCAN+rVV10", "program": "dft"}, "caution": "The crystal's structure or ground state is in some doubt; see the notes after the results.", "structure": {"cell": {"a": 9.171, "c": 7.478}, "sites": [["Ba", "4d", "1/3", "2/3", 0], ["Sr", "6g", 0.2552, 0, 0.25], ["As", "6g", 0.6139, 0, 0.25]], "relaxed_in": "r²SCAN+rVV10", "starting_structure": "a calculated one from the Alexandria database"}, "ground_state": {"method": "r²SCAN+rVV10", "program": "dft", "energy_above_hull_meV_per_atom": 20, "magnetic_order": "ferromagnetic", "kind_of_order_is_decided_in_this_method": false}, "notes_on_the_results": {"notes": ["The anisotropy is not settled, since the spins' response to spin–orbit coupling could not be solved.", "The remaining notes are on the crystal's structure and ground state.", "The magnetic order is undecided, since a rougher run with opposed spins, which are slight within the atomic spheres, ended near or below parallel spins and wasn't followed up. DFT often gives a metal weak moments that the real one lacks, so this one's may not be real."]}, "run_times": {"this_calculation": ["r²SCAN single point with force-theorem magnetic anisotropy, stopped by an error, 2 runs (16 atoms, 80 k-points, spin-polarised): 60 s to 2.2 min each on 16 vCPUs (AMD EPYC)."]}}